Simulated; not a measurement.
{"film": "amorphous In–Ga–Zn oxide (In:Ga:Zn = 1:1:4)", "defect": "one H in an oxygen vacancy", "method": "Plane-wave PAW DFT in VASP 6.6.1, with the potentials In_d, Ga_d_GW, Zn, O and H, at 450 eV, in a periodic amorphous cell of about 72 metal atoms, made self-consistent at the one k-point (¼, ¼, ¼). Each run begins with a rough one in PBEsol, which in a charged cell gives a BRMIX warning, as it starts from neutral atoms. Every run is a single point at a structure that r²SCAN relaxed in our DFT code, in a cell that a learned potential had quenched. A defect's structure is a minimum from a search about one site. It needn't be the lowest there, nor its charge the stable one. The cell has one defect for about 100 O, and a uniform background cancels any charge. Its O are matched to the perfect film's by the least movement, which also names any vacant site, and a distance from the defect is from the nearest of that site and its H. r²SCAN and LAK are meta-GGAs, and HSE06 is a screened hybrid. A shift is a core electron's binding energy, as XPS sees it, less its element's mean in the perfect cell. An initial-state shift has no hole, and is that of the depth of r²SCAN's 1s level, for the metals too. A shift with the hole comes from the cost in total energy of taking an electron from one atom's O 1s, In 3d, Ga 2p or Zn 2p shell and out of the cell, while the valence electrons relax, without spin, and the atoms and the other core electrons are held. That cost less the 1s level's depth is set against its mean over eight O, or two atoms of that metal, drawn at random from the perfect cell, and the difference is added to the initial-state shift. A defect's cell is aligned with the perfect one on the levels of the half of the atoms that lie furthest from the defect. The atoms described are any hydroxyl's O, the nearest metal to any H on metal and, where electrons are trapped, the nearby metal or pair of metals whose spheres gain most s electrons in r²SCAN. Beside an H, those must also match the metals that hold the electrons in our DFT code. If that leaves no O or no metal, the most changed one is added, which is that within 4 Å whose 1s level the defect moves most, up or down. In, Ga and Zn count as bonded to O within 2.65, 2.35 and 2.5 Å, and to H within 2.45, 2.2 and 2.25, and H to O within 1.3.", "film's_making": "The film is modelled by 6 cubic, periodic and stoichiometric cells of 156 atoms, with no surface and no hydrogen of their own. A learned potential cooled each from a melt, at 10 K/ps from 1,900 to 700 K, at no pressure. 2 more of this film's cells were dropped for beginning to crystallise. r²SCAN relaxed the cells to zero pressure, though a cube keeps a shear stress of about 1 GPa, and aged them: it put a vacancy (neutral, and +2) or a proton at each O, or a hydride beside each metal atom, relaxed, undid that and relaxed again, and kept any form that was over 0.04 eV lower with no O–O or metal–metal bond. A wider search can still find lower ones. A sputtered or ALD film isn't made so, and its structure may differ.", "known_errors": "An initial-state shift can have the wrong sign beside a defect: in our first 450 or so defects, r²SCAN's hole added 0.4 to 1.0 eV at a hydroxyl, and took 0.3 to 1.0 eV from a metal with trapped electrons, 0.2 ± 0.1 from a hydride's metal and 0.1 ± 0.2 from an O beside a vacancy. Beside a charged defect that was alone, with no free carriers, the shifts would be roughly 0.2 eV higher for each positive charge and lower for each negative one, which can be 100% of them, and that isn't added. The few drawn atoms leave the zero of the shifts with a hole unsure by about 0.04 eV, or 8% of a shift of 0.5 eV. In five defects' cells, a cutoff of 600 eV or four k-points moved r²SCAN's shifts by at most 0.01 eV, or 2% of their mean size. Between gases, such shifts were within about 5% of those of PySCF with all electrons, though each metal had only two or three gases. No larger cell was tried, and no second code has repeated a film.", "lab_check": "Against hydroxyls' measured O 1s shifts in eight crystalline hydroxides and oxyhydroxides, r²SCAN's were 14% (0.16 eV) off on average, mostly too small, which passes our bar of 25%. LAK's and HSE06's were 12% off. In amorphous InGaZnO₄, ZnGa₂O₄ and ZnAl₂O₄, seven separations of O 1s from a metal's line, less the same in that metal's own oxide, were 92% (0.23 eV) off in r²SCAN, which misses that bar, though the sources themselves scatter by 0.1 to 0.3 eV. The shifts of metal–metal bonds in GaSe and InSe had the right sign and were 33% too small, but are too few for a test. No shift at a vacancy or a hydride was checked.", "series": "XPS shifts: single H atoms in oxygen vacancies in amorphous In–Ga–Zn oxide (In:Ga:Zn = 1:1:4)", "cell": {"name": "cell 4, site 118", "atoms_with_no_defect": "In12 Ga12 Zn48 O84", "side_Å": 12.52, "film's_density_g/cm³": 5.7}, "charge": "+1", "hydrogen_is": "H on metal", "metals_about_the_vacant_site_in_the_perfect_film": "GaZn2", "atoms_within_4_Å_of_the_defect_or_described_below,_by_their_numbers_in_this_cell,_xyz_in_Å": "the vacant site: -0.20 0.20 0.03; H 155: 0.00 0.00 0.00; Ga 18: 0.28 -1.54 0.69; Zn 59: 1.41 0.71 -0.73; Zn 34: -2.10 1.36 -0.47; O 148: -2.83 -0.37 -0.56; O 102: 1.88 -1.42 1.50; O 151: 0.29 -2.87 -0.58; O 154: 1.93 -0.50 -2.24; O 88: -1.02 -2.23 1.76; O 101: 1.17 2.57 -1.31; Zn 68: 0.92 -2.18 -2.25; O 139: 3.16 0.90 0.05; O 122: 1.62 2.50 2.02; In 4: -3.03 -1.90 0.94; O 81: -2.13 2.67 -1.81; O 143: -0.18 1.10 -3.51; O 106: -2.95 2.49 0.81; Zn 47: 1.08 3.60 0.43; Zn 28: -0.36 2.79 -2.56; O 90: -0.90 -2.30 -3.00", "atoms": [{"line": "O 1s of atom 148", "is": "the most changed O within 4 Å", "neighbours_(and_how_many_O_each_metal_has)": "Zn at 1.88 Å (3 O), Zn at 2.11 Å (4 O), In at 2.15 Å (6 O), In at 2.21 Å (6 O)", "from_the_defect_Å": 2.75, "in_the_perfect_film": "Zn at 1.99 Å (4 O), Zn at 2.00 Å (4 O), In at 2.13 Å (6 O), In at 2.17 Å (6 O)", "moved_from_there_Å": 0.13, "initial-state_shift_in_r²SCAN_eV": 0.52, "of_which_the_change_from_the_perfect_film_eV": 0.4, "shift_with_the_hole_eV": {"r²SCAN": 0.42, "LAK": 0.44, "HSE06": 0.45}}, {"line": "Ga 2p of atom 18", "is": "the nearest metal to an H on metal", "neighbours": "O at 1.80, 1.82 and 1.84 Å; H at 1.71 Å; nearest metal Zn at 2.89 Å", "from_the_defect_Å": 1.71, "in_the_perfect_film": "O at 1.82, 1.82, 1.83 and 1.88 Å; nearest metal Ga at 2.97 Å", "moved_from_there_Å": 0.15, "initial-state_shift_in_r²SCAN_eV": 0.24, "of_which_the_change_from_the_perfect_film_eV": 0.77, "shift_with_the_hole_eV": {"r²SCAN": 0.09, "LAK": 0.05, "HSE06": 0.11}}], "other_atoms_within_4_Å": {"columns": "the atom (and its neighbours), its distance from the defect in Å, its initial-state shift in r²SCAN, and the change in that from the perfect film, in eV", "rows": ["Zn 59 (3 O and 1 H, was 4 O) 1.74 0.77 1.08", "Zn 34 (3 O, was 4 O) 2.28 0.59 1.02", "O 102 (InGaZn) 2.79 -0.19 0.18", "O 151 (InGaZn) 2.94 -0.20 0.18", "O 154 (GaZn2, was GaZn3) 3.00 0.32 0.09", "O 88 (InGa2) 3.02 0.10 0.20", "O 101 (Zn4) 3.05 0.25 0.24", "Zn 68 (4 O) 3.27 -0.18 -0.03", "O 139 (GaZn2) 3.29 -0.19 0.15", "O 122 (InGaZn) 3.55 -0.16 0.04", "In 4 (6 O) 3.64 0.05 0.03", "O 81 (Zn4) 3.64 -0.40 0.19", "O 143 (GaZn2) 3.66 -0.29 0.09", "O 106 (InZn3) 3.66 -0.19 0.10", "Zn 47 (4 O) 3.66 -0.39 0.01", "Zn 28 (4 O) 3.68 -0.41 0.11", "O 90 (In2GaZn) 3.89 0.54 -0.01"]}, "initial-state_shifts_in_r²SCAN_of_the_cell's_83_O": {"mean_change_from_the_perfect_film_of_the_12_within_4_Å_eV": 0.15, "greatest_eV": {"here": 1.38, "at_the_same_sites_in_the_perfect_film": 1.42}, "number_over_+0.8_eV": {"here": 2, "at_the_same_sites_in_the_perfect_film": 3}}, "rough_addition_to_the_shifts_beside_the_defect_if_it_were_alone,_with_no_background_or_free_carriers,_as_a_point_charge_in_the_film's_calculated_static_permittivity_eV": 0.22, "mean_seconds_for_one_hole_on_16_vCPUs,_with_the_last_two_starting_from_r²SCAN's_orbitals": {"the start in PBEsol": 243, "r²SCAN": 344, "LAK": 404, "HSE06": 3380}, "run_times": ["r²SCAN ground state, with core levels and field gradients, in VASP, 2 runs (156 atoms): 478 to 666 s each on 16 vCPUs (AMD EPYC).", "single points with a core hole in r²SCAN, then LAK, then HSE06, in VASP, 2 runs (156 atoms): 4,213 to 4,532 s each on 16 vCPUs (AMD EPYC).", "LAK ground state, with core levels and field gradients, in VASP (156 atoms): 1,114 s on 16 vCPUs (AMD EPYC).", "HSE06 ground state, with core levels and field gradients, in VASP (156 atoms): 1,567 s on 16 vCPUs (Intel Xeon)."]}